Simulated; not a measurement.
{"formula": "Sc4Ru2Sn5", "space_group": "P2/m", "property": "plasma frequency and Fermi velocity", "method": {"name": "r²SCAN", "program": "The DFT code and BoltzTraP2 26.3.1", "known_error": "In our tests on 28 metals, its plasma frequencies missed the measured ones by 13% in the median and were mostly too high, most of all in the magnets Fe and FeSn, at 1.7 and 2.6 times the measured."}, "notes": ["BoltzTraP2 interpolated the bands from 1785 irreducible k-points. The sums over the Fermi surface are at 300 K, without spin–orbit coupling. The plasma frequency is Drude's, unscreened. All electrons are taken to have one mean free path λ, which isn't calculated. Correlations that make electrons heavier are left out."], "values": {"plasma_frequency_eV": 4.11, "rms_fermi_velocity_1e5_m_per_s": 5.2, "resistivity_times_mean_free_path_1e-16_ohm_m2": 16.5, "lowest_plasma_frequency_eV": 2.61, "highest_plasma_frequency_eV": 5.55, "resistivity_times_mean_free_path_along_best_axis_1e-16_ohm_m2": 10.2, "resistivity_times_mean_free_path_along_worst_axis_1e-16_ohm_m2": 32.8}, "structure": {"cell": {"a": 7.601, "b": 3.297, "c": 9.369, "beta": 92.45}, "sites": [["Sc", "2m", 0.2978, 0, 0.5684], ["Sc", "2m", 0.2992, 0, 0.1505], ["Ru", "2n", 0.4138, 0.5, 0.3569], ["Sn", "1b", 0, 0.5, 0], ["Sn", "2n", 0.047, 0.5, 0.3385], ["Sn", "2n", 0.3615, 0.5, 0.8624]], "relaxed_in": "r²SCAN", "starting_structure": "a calculated one from the Alexandria database"}, "ground_state": {"method": "r²SCAN", "program": "dft", "energy_above_hull_meV_per_atom": 85, "magnetic_order": "none"}, "notes_on_the_results": {"notes": ["The plasma frequency is 5.55 eV along b, 3.61 at 10° from c and 2.61 at 10° from the normal to the bc plane, with a root mean square of 4.11. On their own k-mesh, these sums have 0.51 states per eV and atom at the Fermi level.", "The resistivity times λ is 10.2 × 10⁻¹⁶ Ω m² along b, 18.8 at 13° from c and 32.8 at 13° from the normal to the bc plane, with a harmonic mean of 16.5."]}, "run_times": {"this_property": ["r²SCAN single point with band energies, 8 runs (11 atoms, 180 k-points): from 12 s (bands at 95 k-points) to 40 s (bands at 892 k-points) on 16 vCPUs (AMD EPYC), summing to 3.2 min.", "BoltzTraP2, band interpolation and Boltzmann transport, 4 runs (11 atoms, 7 bands): from 4 s (95 irreducible k-points) to 17 s (1,785 irreducible k-points) on 4 vCPUs (AMD EPYC), summing to 33 s.", "Together these used 53 vCPU-minutes."]}}